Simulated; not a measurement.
{"formula": "Rb2KAg3P2", "space_group": "R-3m", "property": "band gap", "method": {"name": "HSE06, without phonons or spin–orbit coupling, but for the values that name the coupling", "program": "dft", "known_error": "In our tests on 80 compounds of Cu or Ag, HSE06 missed the measured gap by 0.35 eV on average, and was usually too narrow."}, "notes": ["Coordinates of k are in the reciprocal axes of the conventional cell."], "structure": {"cell": {"a": 6.032, "c": 20.938}, "sites": [["Rb", "6c", 0, 0, 0.4073], ["K", "3a", 0, 0, 0], ["Ag", "9d", 0.5, 0, 0.5], ["P", "6c", 0, 0, 0.249]], "relaxed_in": "r²SCAN+rVV10", "starting_structure": "a calculated one, made by putting other elements into a structure from the Materials Project or the Crystallography Open Database and relaxing it with the learned potential PET-OMat"}, "values": {"band_gap_eV": 2.02, "gap_type": "direct", "valence_top_at": "zone-boundary point k = (0, 0, 1.5)", "conduction_bottom_at": "zone-boundary point k = (0, 0, 1.5)", "least_direct_gap_eV": 2.02, "band_gap_with_spin_orbit_eV": 1.99}, "ground_state": {"method": "r²SCAN+rVV10", "program": "dft", "energy_above_hull_meV_per_atom": 29, "band_gap_eV": 1.62, "magnetic_order": "none"}, "notes_on_the_results": {"notes": ["The gap with spin–orbit coupling is HSE06's, less the 0.03 eV that the coupling takes from the gap in r²SCAN on this structure."]}, "run_times": {"this_property": ["HSE06 single point with band energies (8 atoms, 50 k-points, bands at 4 k-points): 17 s on 16 vCPUs (Intel Xeon).", "r²SCAN single point, 2 runs (8 atoms): 6 s (196 k-points) and 8 s (50 k-points) on 4 vCPUs.", "r²SCAN single point with band energies, 2 runs (8 atoms, 50 k-points): 8 s (bands at 48 k-points) and 11 s (bands at 12 k-points) on 4 vCPUs.", "r²SCAN+SOC single point with band energies (8 atoms, 50 k-points, with a search for the band edges over many further k-points): 7 s on 16 vCPUs (AMD EPYC).", "Together these used 8.6 vCPU-minutes.", "Of these, the runs added for a study of the band edges with spin–orbit coupling (methods run: r²SCAN, r²SCAN+SOC) used 4.1 vCPU-minutes.", "A calculation may also rest on runs that weren't added for it."]}}